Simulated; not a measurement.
{"material": "amorphous Hf₀.₆Ga₀.₄O₁.₅₄N₀.₁₇ on GaN", "family": "amorphous insulators on GaN and silicon carbide", "design": {"channel": "GaN", "host": "Hf", "guest": "Ga", "share": 0.4, "nitrogen": 0.1}, "what": "one periodic stack of amorphous Hf₀.₆Ga₀.₄O₁.₅₄N₀.₁₇ and GaN(0001), with two interfaces", "formula": "Ga136Hf24H18N128O69", "method": "Quenched from the melt with the learned potential PET-MAD, and partly relaxed in r²SCAN with the channel's inner planes held. The barriers use this stack's line-up, HSE06 edges for the channel, and dielectric-dependent PBE0 edges for the vibrating glass. The channel is two mirrored halves, whose backs are capped with hydrogen and face each other across a gap.", "check_against_measurements": {"summary": "Barriers for holes were compared with 18 photoemission values from three groups, mostly of simple oxides on GaN. A change of insulator within one group's values was 0.63 eV off, against 1.03 eV for predicting no change, but among the metal oxides alone it was hardly better than predicting no change. Barriers for electrons failed the same check (1.6 eV off, no better than no change), and oxynitrides, the interface's own dipole and the other properties are unchecked.", "properties": {"barrier for holes": {"bar": "missed, with an error in a change of 0.63 eV, where 0.5 was allowed and predicting no change gives 1.03", "least_change_taken_as_resolved": "0.65 eV"}}, "failed": {"barrier for electrons": "an error in a change of 1.63 eV, against a bar of 0.50 and 1.60 for predicting no change"}}, "known_limit": "Against 12 measured cases on GaN and SiC, ten of this method's conduction edges were within about 0.8 eV, as often high as low. MgO's was about 3 eV too low, and that of an oxide of Al and Ti 1.5 eV too high. So a change in the barrier for electrons between insulators was no better than predicting none.", "caveats": ["By our own rule, a cell is partly crystallised if its cations' strongest Bragg peak is over half a perfect crystal's. Glassy ones have 0.15 to 0.4 of it, and some lie between.", "The hybrid's gaps of these glasses can miss those of real films by about 2 eV either way. Silica's is 9.9 eV against a measured 8.9 (Afanas'ev and Stesmans, 2000), and MgO's barriers on GaN are 2.3 eV for holes and 0.1 for electrons, against a measured 1.2 and 2.8 (Supardan and colleagues, 2019)."], "against_photoemission": "This very pair wasn't compared. In the check's HfO₂ on GaN, the barrier for holes is 0.31 eV above the median of 2 series of measurements (whose values span 1.3 eV). Nitrogen moves the valence edge, and this design may miss by another amount.", "quench_ps": 13.8, "partly_crystallised": false, "strongest_bragg_peak_of_the_cations": 0.264, "barriers_ev": {"electrons": 1.295, "holes": 0.592}, "r2scan_gap_at_one_k_point_ev": 1.905, "largest_force_left_ev_angstrom": 0.093, "structure_from_learned_potential": {"lattice_angstrom": [[9.567, 5.524, 0.0], [-9.567, 5.524, 0.0], [0.0, 0.0, 44.223]], "sites_fractional": [["Ga", 0.9989, 0.4948, 0.6373], ["Ga", 0.161, 0.8283, 0.6339], ["Ga", 0.9983, 0.9918, 0.632], ["Ga", 0.1638, 0.3252, 0.6338], ["Ga", 0.3239, 0.6571, 0.6351], ["Ga", 0.3302, 0.1588, 0.6333], ["Ga", 0.497, 0.4936, 0.6343], ["Ga", 0.6587, 0.8253, 0.6358], ["Ga", 0.4965, 0.9931, 0.6328], ["Ga", 0.6656, 0.3266, 0.6347], ["Ga", 0.8296, 0.6628, 0.6355], ["Ga", 0.8298, 0.1622, 0.6313], ["N", 0.1605, 0.6611, 0.6205], ["N", 0.3297, 0.9922, 0.6192], ["N", 0.1654, 0.1592, 0.6187], ["N", 0.3304, 0.4939, 0.6204], ["N", 0.4932, 0.8245, 0.6203], ["N", 0.499, 0.3272, 0.6201], ["N", 0.6639, 0.6619, 0.6205], ["N", 0.8277, 0.9916, 0.62], ["N", 0.6624, 0.1611, 0.619], ["N", 0.8317, 0.4961, 0.6217], ["N", 0.9945, 0.824, 0.6191], ["N", 0.9982, 0.3312, 0.6198], ["Ga", 0.1656, 0.6656, 0.5762], ["Ga", 0.3327, 0.999, 0.5754], ["Ga", 0.1669, 0.166, 0.5751], ["Ga", 0.3333, 0.4996, 0.576], ["Ga", 0.4993, 0.8317, 0.576], ["Ga", 0.5002, 0.3327, 0.5759], ["Ga", 0.6668, 0.6664, 0.5762], ["Ga", 0.832, 0.9981, 0.5756], ["Ga", 0.6658, 0.1664, 0.5751], ["Ga", 0.8338, 0.4998, 0.5767], ["Ga", 0.9993, 0.8316, 0.5753], ["Ga", 0.0003, 0.3343, 0.5757], ["N", 0.0, 0.5, 0.5613], ["N", 0.1667, 0.8333, 0.5613], ["N", 0.0, 0.0, 0.5613], ["N", 0.1667, 0.3333, 0.5613], ["N", 0.3333, 0.6667, 0.5613], ["N", 0.3333, 0.1667, 0.5613], ["N", 0.5, 0.5, 0.5613], ["N", 0.6667, 0.8333, 0.5613], ["N", 0.5, 0.0, 0.5613], ["N", 0.6667, 0.3333, 0.5613], ["N", 0.8333, 0.6667, 0.5613], ["N", 0.8333, 0.1667, 0.5613], ["Ga", 0.0, 0.5, 0.517], ["Ga", 0.1667, 0.8333, 0.517], ["Ga", 0.0, 0.0, 0.517], ["Ga", 0.1667, 0.3333, 0.517], ["Ga", 0.3333, 0.6667, 0.517], ["Ga", 0.3333, 0.1667, 0.517], ["Ga", 0.5, 0.5, 0.517], ["Ga", 0.6667, 0.8333, 0.517], ["Ga", 0.5, 0.0, 0.517], ["Ga", 0.6667, 0.3333, 0.517], ["Ga", 0.8333, 0.6667, 0.517], ["Ga", 0.8333, 0.1667, 0.517], ["N", 0.1667, 0.6667, 0.5025], ["N", 0.3333, 1.0, 0.5025], ["N", 0.1667, 0.1667, 0.5025], ["N", 0.3333, 0.5, 0.5025], ["N", 0.5, 0.8333, 0.5025], ["N", 0.5, 0.3333, 0.5025], ["N", 0.6667, 0.6667, 0.5025], ["N", 0.8333, 1.0, 0.5025], ["N", 0.6667, 0.1667, 0.5025], ["N", 0.8333, 0.5, 0.5025], ["N", 0.0, 0.8333, 0.5025], ["N", 1.0, 0.3333, 0.5025], ["Ga", 0.1667, 0.6667, 0.4583], ["Ga", 0.3333, 1.0, 0.4583], ["Ga", 0.1667, 0.1667, 0.4583], ["Ga", 0.3333, 0.5, 0.4583], ["Ga", 0.5, 0.8333, 0.4583], ["Ga", 0.5, 0.3333, 0.4583], ["Ga", 0.6667, 0.6667, 0.4583], ["Ga", 0.8333, 1.0, 0.4583], ["Ga", 0.6667, 0.1667, 0.4583], ["Ga", 0.8333, 0.5, 0.4583], ["Ga", 0.0, 0.8333, 0.4583], ["Ga", 1.0, 0.3333, 0.4583], ["N", 0.0, 0.5, 0.4438], ["N", 0.1667, 0.8333, 0.4438], ["N", 0.0, 0.0, 0.4438], ["N", 0.1667, 0.3333, 0.4438], ["N", 0.3333, 0.6667, 0.4438], ["N", 0.3333, 0.1667, 0.4438], ["N", 0.5, 0.5, 0.4438], ["N", 0.6667, 0.8333, 0.4438], ["N", 0.5, 0.0, 0.4438], ["N", 0.6667, 0.3333, 0.4438], ["N", 0.8333, 0.6667, 0.4438], ["N", 0.8333, 0.1667, 0.4438], ["Ga", 0.0, 0.5, 0.3995], ["Ga", 0.1667, 0.8333, 0.3995], ["Ga", 0.0, 0.0, 0.3995], ["Ga", 0.1667, 0.3333, 0.3995], ["Ga", 0.3333, 0.6667, 0.3995], ["Ga", 0.3333, 0.1667, 0.3995], ["Ga", 0.5, 0.5, 0.3995], ["Ga", 0.6667, 0.8333, 0.3995], ["Ga", 0.5, 0.0, 0.3995], ["Ga", 0.6667, 0.3333, 0.3995], ["Ga", 0.8333, 0.6667, 0.3995], ["Ga", 0.8333, 0.1667, 0.3995], ["N", 0.1667, 0.6667, 0.3851], ["N", 0.3333, 1.0, 0.3851], ["N", 0.1667, 0.1667, 0.3851], ["N", 0.3333, 0.5, 0.3851], ["N", 0.5, 0.8333, 0.3851], ["N", 0.5, 0.3333, 0.3851], ["N", 0.6667, 0.6667, 0.3851], ["N", 0.8333, 1.0, 0.3851], ["N", 0.6667, 0.1667, 0.3851], ["N", 0.8333, 0.5, 0.3851], ["N", 0.0, 0.8333, 0.3851], ["N", 1.0, 0.3333, 0.3851], ["H", 0.3333, 1.0, 0.362], ["H", 0.1667, 0.1667, 0.362], ["H", 0.3333, 0.5, 0.362], ["H", 0.5, 0.8333, 0.362], ["H", 0.6667, 0.6667, 0.362], ["H", 0.6667, 0.1667, 0.362], ["H", 0.8333, 0.5, 0.362], ["H", 0.0, 0.8333, 0.362], ["H", 1.0, 0.3333, 0.362], ["Ga", 0.9985, 0.4987, 1.0], ["Ga", 0.1728, 0.8394, 0.9971], ["Ga", 0.9991, 0.0045, 0.0027], ["Ga", 0.1651, 0.3298, 0.9982], ["Ga", 0.3304, 0.6698, 0.9996], ["Ga", 0.3337, 0.1743, 0.0023], ["Ga", 0.5013, 0.5033, 0.0005], ["Ga", 0.6648, 0.8388, 0.9999], ["Ga", 0.5026, 0.0036, 0.0004], ["Ga", 0.6649, 0.3318, 0.0018], ["Ga", 0.8318, 0.6726, 0.9991], ["Ga", 0.8317, 0.1653, 0.999], ["N", 0.1629, 0.6694, 0.0137], ["N", 0.3347, 0.0049, 0.0139], ["N", 0.1674, 0.1698, 0.0159], ["N", 0.3331, 0.5026, 0.0133], ["N", 0.4969, 0.8341, 0.0143], ["N", 0.5017, 0.3383, 0.0155], ["N", 0.6667, 0.6724, 0.0142], ["N", 0.8298, 0.0012, 0.0151], ["N", 0.6677, 0.1674, 0.0154], ["N", 0.8328, 0.5044, 0.0131], ["N", 0.0032, 0.8348, 0.0134], ["N", 0.9987, 0.332, 0.0141], ["Ga", 0.1662, 0.6674, 0.0582], ["Ga", 0.3332, 1.0, 0.0585], ["Ga", 0.1671, 0.1679, 0.0595], ["Ga", 0.333, 0.5002, 0.058], ["Ga", 0.4996, 0.8331, 0.0586], ["Ga", 0.5004, 0.3342, 0.0594], ["Ga", 0.667, 0.6677, 0.0586], ["Ga", 0.8323, 0.0004, 0.059], ["Ga", 0.6672, 0.1663, 0.0591], ["Ga", 0.8339, 0.5012, 0.0583], ["Ga", 0.0011, 0.833, 0.0582], ["Ga", 0.9999, 0.3326, 0.0582], ["N", 0.0, 0.5, 0.0732], ["N", 0.1667, 0.8333, 0.0732], ["N", 0.0, 0.0, 0.0732], ["N", 0.1667, 0.3333, 0.0732], ["N", 0.3333, 0.6667, 0.0732], ["N", 0.3333, 0.1667, 0.0732], ["N", 0.5, 0.5, 0.0732], ["N", 0.6667, 0.8333, 0.0732], ["N", 0.5, 0.0, 0.0732], ["N", 0.6667, 0.3333, 0.0732], ["N", 0.8333, 0.6667, 0.0732], ["N", 0.8333, 0.1667, 0.0732], ["Ga", 0.0, 0.5, 0.1175], ["Ga", 0.1667, 0.8333, 0.1175], ["Ga", 0.0, 0.0, 0.1175], ["Ga", 0.1667, 0.3333, 0.1175], ["Ga", 0.3333, 0.6667, 0.1175], ["Ga", 0.3333, 0.1667, 0.1175], ["Ga", 0.5, 0.5, 0.1175], ["Ga", 0.6667, 0.8333, 0.1175], ["Ga", 0.5, 0.0, 0.1175], ["Ga", 0.6667, 0.3333, 0.1175], ["Ga", 0.8333, 0.6667, 0.1175], ["Ga", 0.8333, 0.1667, 0.1175], ["N", 0.1667, 0.6667, 0.1319], ["N", 0.3333, 1.0, 0.1319], ["N", 0.1667, 0.1667, 0.1319], ["N", 0.3333, 0.5, 0.1319], ["N", 0.5, 0.8333, 0.1319], ["N", 0.5, 0.3333, 0.1319], ["N", 0.6667, 0.6667, 0.1319], ["N", 0.8333, 1.0, 0.1319], ["N", 0.6667, 0.1667, 0.1319], ["N", 0.8333, 0.5, 0.1319], ["N", 0.0, 0.8333, 0.1319], ["N", 1.0, 0.3333, 0.1319], ["Ga", 0.1667, 0.6667, 0.1762], ["Ga", 0.3333, 1.0, 0.1762], ["Ga", 0.1667, 0.1667, 0.1762], ["Ga", 0.3333, 0.5, 0.1762], ["Ga", 0.5, 0.8333, 0.1762], ["Ga", 0.5, 0.3333, 0.1762], ["Ga", 0.6667, 0.6667, 0.1762], ["Ga", 0.8333, 1.0, 0.1762], ["Ga", 0.6667, 0.1667, 0.1762], ["Ga", 0.8333, 0.5, 0.1762], ["Ga", 0.0, 0.8333, 0.1762], ["Ga", 1.0, 0.3333, 0.1762], ["N", 0.0, 0.5, 0.1907], ["N", 0.1667, 0.8333, 0.1907], ["N", 0.0, 0.0, 0.1907], ["N", 0.1667, 0.3333, 0.1907], ["N", 0.3333, 0.6667, 0.1907], ["N", 0.3333, 0.1667, 0.1907], ["N", 0.5, 0.5, 0.1907], ["N", 0.6667, 0.8333, 0.1907], ["N", 0.5, 0.0, 0.1907], ["N", 0.6667, 0.3333, 0.1907], ["N", 0.8333, 0.6667, 0.1907], ["N", 0.8333, 0.1667, 0.1907], ["Ga", 0.0, 0.5, 0.2349], ["Ga", 0.1667, 0.8333, 0.2349], ["Ga", 0.0, 0.0, 0.2349], ["Ga", 0.1667, 0.3333, 0.2349], ["Ga", 0.3333, 0.6667, 0.2349], ["Ga", 0.3333, 0.1667, 0.2349], ["Ga", 0.5, 0.5, 0.2349], ["Ga", 0.6667, 0.8333, 0.2349], ["Ga", 0.5, 0.0, 0.2349], ["Ga", 0.6667, 0.3333, 0.2349], ["Ga", 0.8333, 0.6667, 0.2349], ["Ga", 0.8333, 0.1667, 0.2349], ["N", 0.1667, 0.6667, 0.2494], ["N", 0.3333, 1.0, 0.2494], ["N", 0.1667, 0.1667, 0.2494], ["N", 0.3333, 0.5, 0.2494], ["N", 0.5, 0.8333, 0.2494], ["N", 0.5, 0.3333, 0.2494], ["N", 0.6667, 0.6667, 0.2494], ["N", 0.8333, 1.0, 0.2494], ["N", 0.6667, 0.1667, 0.2494], ["N", 0.8333, 0.5, 0.2494], ["N", 0.0, 0.8333, 0.2494], ["N", 1.0, 0.3333, 0.2494], ["H", 0.3333, 1.0, 0.2725], ["H", 0.1667, 0.1667, 0.2725], ["H", 0.3333, 0.5, 0.2725], ["H", 0.5, 0.8333, 0.2725], ["H", 0.6667, 0.6667, 0.2725], ["H", 0.6667, 0.1667, 0.2725], ["H", 0.8333, 0.5, 0.2725], ["H", 0.0, 0.8333, 0.2725], ["H", 1.0, 0.3333, 0.2725], ["O", 0.6208, 0.7886, 0.6772], ["Hf", 0.4434, 0.5887, 0.8182], ["O", 0.3727, 0.701, 0.792], ["O", 0.2986, 0.6424, 0.6767], ["O", 0.0826, 0.6352, 0.9043], ["N", 0.3775, 0.3631, 0.9043], ["O", 0.235, 0.8329, 0.7838], ["Ga", 0.227, 0.2357, 0.9313], ["O", 0.5021, 0.9929, 0.6753], ["Hf", 0.642, 0.6432, 0.7072], ["N", 0.3389, 0.8097, 0.7219], ["N", 0.1949, 0.8728, 0.9519], ["Ga", 0.3706, 0.0515, 0.9434], ["O", 0.8018, 0.7302, 0.7379], ["N", 0.1693, 0.3299, 0.956], ["N", 0.4453, 0.9353, 0.838], ["O", 0.5162, 0.236, 0.8515], ["Ga", 0.6578, 0.6894, 0.9394], ["O", 0.5087, 0.1479, 0.722], ["Hf", 0.763, 0.8022, 0.8697], ["Hf", 0.822, 0.3182, 0.9329], ["O", 0.1366, 0.0595, 0.9118], ["O", 0.5135, 0.2489, 0.7807], ["Ga", 0.4082, 0.5449, 0.8913], ["O", 0.7655, 0.1598, 0.7921], ["Hf", 0.0666, 0.1186, 0.8226], ["Hf", 0.554, 0.3712, 0.9296], ["O", 0.0107, 0.6653, 0.7209], ["Hf", 0.123, 0.9311, 0.7782], ["O", 0.9569, 0.7278, 0.7836], ["O", 0.1692, 0.5207, 0.7429], ["Ga", 0.2683, 0.8519, 0.8261], ["O", 0.9647, 0.3396, 0.8981], ["O", 0.7967, 0.1492, 0.9572], ["O", 0.1683, 0.9547, 0.7318], ["O", 0.1303, 0.702, 0.8459], ["O", 0.3524, 0.148, 0.6749], ["O", 0.525, 0.9895, 0.7763], ["O", 0.9505, 0.9552, 0.7896], ["O", 0.2807, 0.4396, 0.7914], ["Hf", 0.5805, 0.3787, 0.8135], ["Hf", 0.7768, 0.7441, 0.7868], ["Ga", 0.1591, 0.6219, 0.7098], ["O", 0.6135, 0.7807, 0.8353], ["O", 0.998, 0.4964, 0.6795], ["O", 0.3541, 0.2011, 0.9593], ["Hf", 0.6388, 0.193, 0.7611], ["O", 0.5441, 0.5125, 0.9588], ["Ga", 0.9024, 0.6071, 0.8942], ["O", 0.8303, 0.7113, 0.9566], ["O", 0.4815, 0.891, 0.9058], ["O", 0.4603, 0.435, 0.8403], ["O", 0.9454, 0.9698, 0.8516], ["O", 0.8283, 0.6709, 0.6788], ["Ga", 0.4563, 0.7566, 0.7003], ["Hf", 0.9776, 0.14, 0.6939], ["O", 0.9004, 0.5017, 0.8616], ["O", 0.1526, 0.9387, 0.8256], ["Hf", 0.6124, 0.9583, 0.8159], ["Hf", 0.3236, 0.9734, 0.702], ["O", 0.1573, 0.8512, 0.6758], ["Ga", 0.379, 0.8269, 0.7629], ["O", 0.2559, 0.5676, 0.9058], ["O", 0.2126, 0.162, 0.8548], ["O", 0.7023, 0.8824, 0.78], ["O", 0.696, 0.1509, 0.9055], ["O", 0.9822, 0.2313, 0.8455], ["O", 0.8177, 0.1483, 0.6734], ["Ga", 0.6635, 0.138, 0.695], ["O", 0.9894, 0.9755, 0.6736], ["Hf", 0.936, 0.6026, 0.8208], ["O", 0.8076, 0.6908, 0.8327], ["Hf", 0.9795, 0.8348, 0.7076], ["O", 0.6478, 0.8372, 0.957], ["N", 0.9326, 0.7897, 0.8943], ["O", 0.2757, 0.9245, 0.888], ["Hf", 0.8392, 0.4861, 0.7077], ["N", 0.6056, 0.6558, 0.8986], ["O", 0.0267, 0.2348, 0.7334], ["Ga", 0.8484, 0.1512, 0.8789], ["O", 0.2936, 0.6663, 0.9582], ["O", 0.8018, 0.3479, 0.7381], ["O", 0.1395, 0.2814, 0.6733], ["O", 0.6605, 0.3157, 0.9601], ["O", 0.9994, 0.0164, 0.962], ["Hf", 0.1017, 0.5169, 0.8676], ["O", 0.0129, 0.2124, 0.7881], ["Hf", 0.855, 0.0585, 0.7593], ["Hf", 0.4756, 0.3119, 0.7028], ["O", 0.9252, 0.9796, 0.7262], ["O", 0.5107, 0.4786, 0.6758], ["O", 0.5906, 0.5613, 0.7922], ["O", 0.3365, 0.3082, 0.7291], ["O", 0.7207, 0.0813, 0.7302], ["Hf", 0.5143, 0.0601, 0.8754], ["O", 0.6994, 0.0936, 0.8508], ["O", 0.5038, 0.665, 0.7286], ["O", 0.772, 0.4281, 0.8049], ["O", 0.9924, 0.4661, 0.9575], ["N", 0.047, 0.4872, 0.8131], ["Hf", 0.2018, 0.2994, 0.7585], ["O", 0.7516, 0.455, 0.9129], ["O", 0.7816, 0.9714, 0.8971], ["O", 0.2034, 0.1459, 0.7838], ["O", 0.4952, 0.998, 0.9585], ["O", 0.4667, 0.1701, 0.9111], ["Ga", 0.9274, 0.2969, 0.8109], ["Hf", 0.2789, 0.7753, 0.9205], ["Ga", 0.652, 0.9826, 0.9311], ["O", 0.3113, 0.5534, 0.854], ["Ga", 0.1646, 0.4825, 0.9427], ["O", 0.6804, 0.3124, 0.6775], ["Hf", 0.1174, 0.9537, 0.8721], ["Ga", 0.3891, 0.2846, 0.8675], ["O", 0.65, 0.4686, 0.7214], ["Hf", 0.0135, 0.8794, 0.9386], ["Ga", 0.1862, 0.546, 0.7837]]}, "structure_after_r2scan": {"lattice_angstrom": [[9.567, 5.524, 0.0], [-9.567, 5.524, 0.0], [0.0, 0.0, 44.223]], "sites_fractional": [["Ga", 0.001, 0.4951, 0.6376], ["Ga", 0.1636, 0.829, 0.6344], ["Ga", 0.0002, 0.9917, 0.6324], ["Ga", 0.1657, 0.3253, 0.634], ["Ga", 0.3259, 0.6575, 0.6356], ["Ga", 0.3329, 0.1594, 0.6337], ["Ga", 0.4992, 0.494, 0.6345], ["Ga", 0.6609, 0.826, 0.6359], ["Ga", 0.4988, 0.9935, 0.6333], ["Ga", 0.6679, 0.327, 0.6352], ["Ga", 0.8322, 0.6635, 0.6358], ["Ga", 0.8321, 0.1625, 0.6314], ["N", 0.1627, 0.6616, 0.6208], ["N", 0.3322, 0.9929, 0.6195], ["N", 0.1674, 0.159, 0.6189], ["N", 0.3324, 0.4945, 0.6206], ["N", 0.4952, 0.8248, 0.6204], ["N", 0.5014, 0.3278, 0.6202], ["N", 0.6662, 0.6625, 0.6206], ["N", 0.83, 0.992, 0.62], ["N", 0.6643, 0.1615, 0.6192], ["N", 0.8336, 0.4965, 0.6219], ["N", 0.9969, 0.8246, 0.6193], ["N", 0.0002, 0.3314, 0.6198], ["Ga", 0.1659, 0.6658, 0.5764], ["Ga", 0.333, 0.999, 0.5756], ["Ga", 0.1672, 0.166, 0.5754], ["Ga", 0.3334, 0.4996, 0.5762], ["Ga", 0.4993, 0.8318, 0.5761], ["Ga", 0.5004, 0.3327, 0.576], ["Ga", 0.6671, 0.6665, 0.5763], ["Ga", 0.8324, 0.9982, 0.5757], ["Ga", 0.6659, 0.1664, 0.5753], ["Ga", 0.834, 0.5, 0.5769], ["Ga", 0.9995, 0.8316, 0.5755], ["Ga", 0.0006, 0.3344, 0.5759], ["N", 0.0, 0.5, 0.5613], ["N", 0.1667, 0.8333, 0.5613], ["N", 0.0, 0.0, 0.5613], ["N", 0.1667, 0.3333, 0.5613], ["N", 0.3333, 0.6667, 0.5613], ["N", 0.3333, 0.1667, 0.5613], ["N", 0.5, 0.5, 0.5613], ["N", 0.6667, 0.8333, 0.5613], ["N", 0.5, 0.0, 0.5613], ["N", 0.6667, 0.3333, 0.5613], ["N", 0.8333, 0.6667, 0.5613], ["N", 0.8333, 0.1667, 0.5613], ["Ga", 0.0, 0.5, 0.517], ["Ga", 0.1667, 0.8333, 0.517], ["Ga", 0.0, 0.0, 0.517], ["Ga", 0.1667, 0.3333, 0.517], ["Ga", 0.3333, 0.6667, 0.517], ["Ga", 0.3333, 0.1667, 0.517], ["Ga", 0.5, 0.5, 0.517], ["Ga", 0.6667, 0.8333, 0.517], ["Ga", 0.5, 0.0, 0.517], ["Ga", 0.6667, 0.3333, 0.517], ["Ga", 0.8333, 0.6667, 0.517], ["Ga", 0.8333, 0.1667, 0.517], ["N", 0.1667, 0.6667, 0.5025], ["N", 0.3333, 1.0, 0.5025], ["N", 0.1667, 0.1667, 0.5025], ["N", 0.3333, 0.5, 0.5025], ["N", 0.5, 0.8333, 0.5025], ["N", 0.5, 0.3333, 0.5025], ["N", 0.6667, 0.6667, 0.5025], ["N", 0.8333, 1.0, 0.5025], ["N", 0.6667, 0.1667, 0.5025], ["N", 0.8333, 0.5, 0.5025], ["N", 0.0, 0.8333, 0.5025], ["N", 1.0, 0.3333, 0.5025], ["Ga", 0.1667, 0.6667, 0.4583], ["Ga", 0.3333, 1.0, 0.4583], ["Ga", 0.1667, 0.1667, 0.4583], ["Ga", 0.3333, 0.5, 0.4583], ["Ga", 0.5, 0.8333, 0.4583], ["Ga", 0.5, 0.3333, 0.4583], ["Ga", 0.6667, 0.6667, 0.4583], ["Ga", 0.8333, 1.0, 0.4583], ["Ga", 0.6667, 0.1667, 0.4583], ["Ga", 0.8333, 0.5, 0.4583], ["Ga", 0.0, 0.8333, 0.4583], ["Ga", 1.0, 0.3333, 0.4583], ["N", 0.0, 0.5, 0.4438], ["N", 0.1667, 0.8333, 0.4438], ["N", 0.0, 0.0, 0.4438], ["N", 0.1667, 0.3333, 0.4438], ["N", 0.3333, 0.6667, 0.4438], ["N", 0.3333, 0.1667, 0.4438], ["N", 0.5, 0.5, 0.4438], ["N", 0.6667, 0.8333, 0.4438], ["N", 0.5, 0.0, 0.4438], ["N", 0.6667, 0.3333, 0.4438], ["N", 0.8333, 0.6667, 0.4438], ["N", 0.8333, 0.1667, 0.4438], ["Ga", 0.0, 0.5, 0.3995], ["Ga", 0.1667, 0.8333, 0.3995], ["Ga", 0.0, 0.0, 0.3995], ["Ga", 0.1667, 0.3333, 0.3995], ["Ga", 0.3333, 0.6667, 0.3995], ["Ga", 0.3333, 0.1667, 0.3995], ["Ga", 0.5, 0.5, 0.3995], ["Ga", 0.6667, 0.8333, 0.3995], ["Ga", 0.5, 0.0, 0.3995], ["Ga", 0.6667, 0.3333, 0.3995], ["Ga", 0.8333, 0.6667, 0.3995], ["Ga", 0.8333, 0.1667, 0.3995], ["N", 0.1667, 0.6667, 0.3851], ["N", 0.3333, 1.0, 0.3851], ["N", 0.1667, 0.1667, 0.3851], ["N", 0.3333, 0.5, 0.3851], ["N", 0.5, 0.8333, 0.3851], ["N", 0.5, 0.3333, 0.3851], ["N", 0.6667, 0.6667, 0.3851], ["N", 0.8333, 1.0, 0.3851], ["N", 0.6667, 0.1667, 0.3851], ["N", 0.8333, 0.5, 0.3851], ["N", 0.0, 0.8333, 0.3851], ["N", 1.0, 0.3333, 0.3851], ["H", 0.3333, 1.0, 0.362], ["H", 0.1667, 0.1667, 0.362], ["H", 0.3333, 0.5, 0.362], ["H", 0.5, 0.8333, 0.362], ["H", 0.6667, 0.6667, 0.362], ["H", 0.6667, 0.1667, 0.362], ["H", 0.8333, 0.5, 0.362], ["H", 0.0, 0.8333, 0.362], ["H", 1.0, 0.3333, 0.362], ["Ga", 0.0011, 0.5026, 0.0001], ["Ga", 0.1755, 0.8437, 0.9968], ["Ga", 0.001, 0.0082, 0.0025], ["Ga", 0.1672, 0.3341, 0.9978], ["Ga", 0.3325, 0.6734, 0.9996], ["Ga", 0.336, 0.1782, 0.002], ["Ga", 0.5043, 0.5074, 0.0003], ["Ga", 0.6669, 0.8425, 0.9998], ["Ga", 0.5034, 0.0069, 0.0001], ["Ga", 0.6672, 0.3354, 0.0017], ["Ga", 0.8349, 0.6769, 0.999], ["Ga", 0.8332, 0.1688, 0.9988], ["N", 0.1653, 0.6731, 0.0138], ["N", 0.3365, 0.0088, 0.0141], ["N", 0.1696, 0.1738, 0.0157], ["N", 0.3358, 0.5064, 0.0133], ["N", 0.4991, 0.8378, 0.0143], ["N", 0.5042, 0.342, 0.0154], ["N", 0.6696, 0.6763, 0.0142], ["N", 0.8317, 0.0047, 0.0151], ["N", 0.6691, 0.1705, 0.0153], ["N", 0.8352, 0.5081, 0.0132], ["N", 0.0056, 0.8388, 0.0135], ["N", 0.0005, 0.3351, 0.0141], ["Ga", 0.1663, 0.6679, 0.0581], ["Ga", 0.3334, 0.0005, 0.0583], ["Ga", 0.1673, 0.1683, 0.0592], ["Ga", 0.3333, 0.5006, 0.0579], ["Ga", 0.4997, 0.8336, 0.0584], ["Ga", 0.5006, 0.3346, 0.0592], ["Ga", 0.6673, 0.6682, 0.0584], ["Ga", 0.8325, 0.0007, 0.0589], ["Ga", 0.6672, 0.1666, 0.0589], ["Ga", 0.8341, 0.5016, 0.0582], ["Ga", 0.0014, 0.8335, 0.058], ["Ga", 0.0, 0.3328, 0.0581], ["N", 0.0, 0.5, 0.0732], ["N", 0.1667, 0.8333, 0.0732], ["N", 0.0, 0.0, 0.0732], ["N", 0.1667, 0.3333, 0.0732], ["N", 0.3333, 0.6667, 0.0732], ["N", 0.3333, 0.1667, 0.0732], ["N", 0.5, 0.5, 0.0732], ["N", 0.6667, 0.8333, 0.0732], ["N", 0.5, 0.0, 0.0732], ["N", 0.6667, 0.3333, 0.0732], ["N", 0.8333, 0.6667, 0.0732], ["N", 0.8333, 0.1667, 0.0732], ["Ga", 0.0, 0.5, 0.1175], ["Ga", 0.1667, 0.8333, 0.1175], ["Ga", 0.0, 0.0, 0.1175], ["Ga", 0.1667, 0.3333, 0.1175], ["Ga", 0.3333, 0.6667, 0.1175], ["Ga", 0.3333, 0.1667, 0.1175], ["Ga", 0.5, 0.5, 0.1175], ["Ga", 0.6667, 0.8333, 0.1175], ["Ga", 0.5, 0.0, 0.1175], ["Ga", 0.6667, 0.3333, 0.1175], ["Ga", 0.8333, 0.6667, 0.1175], ["Ga", 0.8333, 0.1667, 0.1175], ["N", 0.1667, 0.6667, 0.1319], ["N", 0.3333, 1.0, 0.1319], ["N", 0.1667, 0.1667, 0.1319], ["N", 0.3333, 0.5, 0.1319], ["N", 0.5, 0.8333, 0.1319], ["N", 0.5, 0.3333, 0.1319], ["N", 0.6667, 0.6667, 0.1319], ["N", 0.8333, 1.0, 0.1319], ["N", 0.6667, 0.1667, 0.1319], ["N", 0.8333, 0.5, 0.1319], ["N", 0.0, 0.8333, 0.1319], ["N", 1.0, 0.3333, 0.1319], ["Ga", 0.1667, 0.6667, 0.1762], ["Ga", 0.3333, 1.0, 0.1762], ["Ga", 0.1667, 0.1667, 0.1762], ["Ga", 0.3333, 0.5, 0.1762], ["Ga", 0.5, 0.8333, 0.1762], ["Ga", 0.5, 0.3333, 0.1762], ["Ga", 0.6667, 0.6667, 0.1762], ["Ga", 0.8333, 1.0, 0.1762], ["Ga", 0.6667, 0.1667, 0.1762], ["Ga", 0.8333, 0.5, 0.1762], ["Ga", 0.0, 0.8333, 0.1762], ["Ga", 1.0, 0.3333, 0.1762], ["N", 0.0, 0.5, 0.1907], ["N", 0.1667, 0.8333, 0.1907], ["N", 0.0, 0.0, 0.1907], ["N", 0.1667, 0.3333, 0.1907], ["N", 0.3333, 0.6667, 0.1907], ["N", 0.3333, 0.1667, 0.1907], ["N", 0.5, 0.5, 0.1907], ["N", 0.6667, 0.8333, 0.1907], ["N", 0.5, 0.0, 0.1907], ["N", 0.6667, 0.3333, 0.1907], ["N", 0.8333, 0.6667, 0.1907], ["N", 0.8333, 0.1667, 0.1907], ["Ga", 0.0, 0.5, 0.2349], ["Ga", 0.1667, 0.8333, 0.2349], ["Ga", 0.0, 0.0, 0.2349], ["Ga", 0.1667, 0.3333, 0.2349], ["Ga", 0.3333, 0.6667, 0.2349], ["Ga", 0.3333, 0.1667, 0.2349], ["Ga", 0.5, 0.5, 0.2349], ["Ga", 0.6667, 0.8333, 0.2349], ["Ga", 0.5, 0.0, 0.2349], ["Ga", 0.6667, 0.3333, 0.2349], ["Ga", 0.8333, 0.6667, 0.2349], ["Ga", 0.8333, 0.1667, 0.2349], ["N", 0.1667, 0.6667, 0.2494], ["N", 0.3333, 1.0, 0.2494], ["N", 0.1667, 0.1667, 0.2494], ["N", 0.3333, 0.5, 0.2494], ["N", 0.5, 0.8333, 0.2494], ["N", 0.5, 0.3333, 0.2494], ["N", 0.6667, 0.6667, 0.2494], ["N", 0.8333, 1.0, 0.2494], ["N", 0.6667, 0.1667, 0.2494], ["N", 0.8333, 0.5, 0.2494], ["N", 0.0, 0.8333, 0.2494], ["N", 1.0, 0.3333, 0.2494], ["H", 0.3333, 1.0, 0.2725], ["H", 0.1667, 0.1667, 0.2725], ["H", 0.3333, 0.5, 0.2725], ["H", 0.5, 0.8333, 0.2725], ["H", 0.6667, 0.6667, 0.2725], ["H", 0.6667, 0.1667, 0.2725], ["H", 0.8333, 0.5, 0.2725], ["H", 0.0, 0.8333, 0.2725], ["H", 1.0, 0.3333, 0.2725], ["O", 0.6254, 0.7917, 0.6774], ["Hf", 0.456, 0.6002, 0.8184], ["O", 0.3838, 0.7144, 0.7927], ["O", 0.303, 0.645, 0.6772], ["O", 0.092, 0.6452, 0.9047], ["N", 0.3877, 0.3761, 0.9045], ["O", 0.2453, 0.8496, 0.7839], ["Ga", 0.2369, 0.2488, 0.9311], ["O", 0.5066, 0.9936, 0.6757], ["Hf", 0.6468, 0.6459, 0.7071], ["N", 0.343, 0.8109, 0.7225], ["N", 0.1985, 0.8811, 0.9523], ["Ga", 0.3739, 0.0605, 0.9425], ["O", 0.8074, 0.7356, 0.7375], ["N", 0.1767, 0.3411, 0.9558], ["N", 0.455, 0.9474, 0.8386], ["O", 0.5282, 0.2491, 0.8519], ["Ga", 0.6669, 0.6984, 0.9392], ["O", 0.5104, 0.151, 0.7226], ["Hf", 0.7756, 0.8176, 0.8691], ["Hf", 0.8294, 0.3287, 0.9329], ["O", 0.1462, 0.0721, 0.9119], ["O", 0.5247, 0.26, 0.7818], ["Ga", 0.4203, 0.5585, 0.891], ["O", 0.7727, 0.1706, 0.7923], ["Hf", 0.0789, 0.1395, 0.8225], ["Hf", 0.5649, 0.3834, 0.9292], ["O", 0.018, 0.6661, 0.7216], ["Hf", 0.1337, 0.9507, 0.7786], ["O", 0.9682, 0.7461, 0.7836], ["O", 0.182, 0.5189, 0.7444], ["Ga", 0.2789, 0.8669, 0.826], ["O", 0.9778, 0.353, 0.8989], ["O", 0.8008, 0.1568, 0.9572], ["O", 0.1756, 0.9586, 0.7319], ["O", 0.1409, 0.7186, 0.8464], ["O", 0.3578, 0.1503, 0.675], ["O", 0.5328, 0.9997, 0.7765], ["O", 0.9589, 0.9712, 0.7909], ["O", 0.292, 0.4501, 0.7928], ["Hf", 0.5952, 0.3933, 0.8139], ["Hf", 0.7867, 0.7578, 0.7867], ["Ga", 0.1663, 0.6238, 0.7113], ["O", 0.6251, 0.7936, 0.8352], ["O", 0.0009, 0.4972, 0.6796], ["O", 0.3588, 0.2095, 0.9594], ["Hf", 0.6446, 0.2008, 0.7611], ["O", 0.5519, 0.5212, 0.959], ["Ga", 0.914, 0.6202, 0.894], ["O", 0.8387, 0.7211, 0.9568], ["O", 0.4935, 0.9027, 0.906], ["O", 0.4807, 0.4545, 0.8417], ["O", 0.9586, 0.9902, 0.8523], ["O", 0.8345, 0.6728, 0.6791], ["Ga", 0.4615, 0.76, 0.7007], ["Hf", 0.9813, 0.1412, 0.694], ["O", 0.9117, 0.5152, 0.8614], ["O", 0.165, 0.9562, 0.8257], ["Hf", 0.6206, 0.9687, 0.8159], ["Hf", 0.3279, 0.9756, 0.7023], ["O", 0.163, 0.8537, 0.676], ["Ga", 0.3867, 0.838, 0.7634], ["O", 0.2677, 0.5815, 0.9055], ["O", 0.225, 0.1795, 0.8545], ["O", 0.7111, 0.8932, 0.7795], ["O", 0.7078, 0.1643, 0.9049], ["O", 0.9941, 0.2536, 0.8457], ["O", 0.821, 0.1479, 0.6733], ["Ga", 0.6685, 0.1398, 0.6951], ["O", 0.9913, 0.9752, 0.674], ["Hf", 0.9516, 0.6215, 0.8208], ["O", 0.8206, 0.7072, 0.8328], ["Hf", 0.9861, 0.8393, 0.7083], ["O", 0.6556, 0.8455, 0.957], ["N", 0.9434, 0.8032, 0.894], ["O", 0.2858, 0.939, 0.8894], ["Hf", 0.8441, 0.4898, 0.7077], ["N", 0.6185, 0.6689, 0.8984], ["O", 0.029, 0.2417, 0.7326], ["Ga", 0.861, 0.1658, 0.8787], ["O", 0.2973, 0.6741, 0.9584], ["O", 0.8095, 0.3553, 0.7386], ["O", 0.143, 0.283, 0.6736], ["O", 0.6679, 0.3255, 0.9601], ["O", 0.0028, 0.0243, 0.962], ["Hf", 0.1111, 0.5265, 0.8673], ["O", 0.022, 0.2319, 0.7879], ["Hf", 0.8662, 0.0715, 0.7599], ["Hf", 0.4783, 0.3145, 0.7034], ["O", 0.9397, 0.9886, 0.7278], ["O", 0.5156, 0.4803, 0.6757], ["O", 0.6037, 0.5735, 0.7926], ["O", 0.3392, 0.3139, 0.7289], ["O", 0.7264, 0.0875, 0.7304], ["Hf", 0.5261, 0.0738, 0.8756], ["O", 0.7103, 0.102, 0.8508], ["O", 0.508, 0.6661, 0.7286], ["O", 0.7867, 0.4426, 0.8062], ["O", 0.9976, 0.4734, 0.9579], ["N", 0.06, 0.5027, 0.814], ["Hf", 0.2078, 0.322, 0.7571], ["O", 0.7624, 0.4672, 0.913], ["O", 0.7952, 0.9862, 0.8979], ["O", 0.2089, 0.1632, 0.783], ["O", 0.495, 0.0047, 0.9585], ["O", 0.4788, 0.1834, 0.9114], ["Ga", 0.9331, 0.3136, 0.8106], ["Hf", 0.2891, 0.787, 0.9207], ["Ga", 0.6658, 0.9919, 0.93], ["O", 0.321, 0.563, 0.8538], ["Ga", 0.1697, 0.4919, 0.9416], ["O", 0.6848, 0.3134, 0.6778], ["Hf", 0.1288, 0.9697, 0.8718], ["Ga", 0.4015, 0.2998, 0.8676], ["O", 0.6538, 0.4715, 0.7215], ["Hf", 0.0206, 0.8909, 0.938], ["Ga", 0.2001, 0.5585, 0.7854]]}, "definitions": "The barrier for holes is the channel's valence edge less the insulator's, and that for electrons is the insulator's conduction edge less the channel's. By our own rule, the glass's valence edge passes over one filled level for every 20 anions, which in oxides usually puts it 0.2 to 0.7 eV under the highest, and with nitrogen can put it further. Its conduction edge passes over up to as many empty levels that are spread over fewer than ten atoms.", "run_times": ["r²SCAN and HSE06 on the channel's crystal (4 atoms): 11 s on 16 vCPUs (Intel Xeon).", "melt, quench and vibrations of the glass with PET-MAD, 6 runs (109 atoms): 2,004 to 2,450 s each on 4 vCPUs (AMD EPYC).", "r²SCAN relaxation of the glass in the DFT code, 6 runs (109 atoms): 331 to 1,352 s each on 16 vCPUs (Intel Xeon).", "levels of the glass in the DFT code, once with HSE06 and twice with dielectric-dependent PBE0, 6 runs (109 atoms): 667 to 1,414 s each on 16 vCPUs (Intel Xeon).", "melt and quench of the insulator on the channel with PET-MAD, 10 runs (285 atoms): 552 to 1,284 s each on 16 vCPUs (AMD EPYC, Intel Xeon).", "r²SCAN relaxation of the stack in the DFT code, 10 runs (375 atoms): 332 to 1,032 s each on 16 vCPUs (AMD EPYC, Intel Xeon)."]}